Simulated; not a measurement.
{"formula": "AgMgInF6", "space_group": "P4_2nm", "property": "point defect", "of": {"defect": "In on Mg's site"}, "method": {"name": "r²SCAN supercell at one k-point, searched from several starting structures in PBEsol, relaxed in VASP, given its energies by single points in our DFT code, corrected for its size, and set against HSE06's band edges", "program": "VASP 6.6.1 for the supercells' structures, with our DFT code for their energies, our DFT code for the band edges and the permittivity, and pydefect 0.10.1 for the correction", "known_error": "This sort of defect wasn't checked systematically, but donors' levels deeper than 0.1 eV were 0.4 eV from measured ones on average, and anion vacancies' 0.6 eV; formation energies were 0.5 eV off for Schottky and Frenkel pairs, nearly all in halides, and a like calculation of neutral oxygen vacancies was 0.8 eV off. All those tests but the oxygen vacancies' had VASP's energies for the supercells, and not our DFT code's. The cells weren't relaxed again in our DFT code, which would usually change the energies only slightly."}, "notes": ["Charges from +1 to −1 were calculated, in a supercell of 72 atoms whose images lie 10.1 Å apart. There, at one mean-value k-point, away from Γ, VASP relaxed eleven defect structures with PBEsol, and then, with r²SCAN, the best at each charge that the defect held. A relaxation stops, often at its first step in the second functional, once it is predicted to gain under 4 meV more in the first or 8 meV in the second, and that gain is counted. One that runs out of steps may have up to 50 meV left. The size correction (after Kumagai and Oba) uses a static permittivity of 5.4 to 6.4 by axis.", "The remaining notes are on the crystal's structure and ground state.", "r²SCAN puts Cu's and Ag's filled d levels too high, so such a compound's gap is typically 1 to 2 eV too narrow, and can close."], "caution": "Some of these results are doubtful; see the notes after them.", "values": {"host_band_gap_eV": 3.61, "stable_charges": null, "transition_levels": [{"charges": "+1/0", "above_valence_band_eV": null, "below_conduction_band_eV": null}, {"charges": "0/-1", "above_valence_band_eV": null, "below_conduction_band_eV": null}], "formation_energy_with_fermi_level_at_valence_band_top_eV": {"+1": -0.93, "0": null, "-1": 4.95}, "formation_energy_with_fermi_level_in_mid_gap_eV": null, "growth_for_these_energies": {"favours_the_defect": "most", "chemical_potentials_from_elements_at_0_K_eV": {"In": -4.29, "Mg": -6.88}, "in_equilibrium_with": ["the phases into which the crystal would decompose, in its place", "solid InF₃ from the Materials Project", "solid MgF₂ from the Materials Project", "solid Ag₂InF₅ from Alexandria", "solid Ag₂F from the Materials Project"]}, "opposite_growth": {"chemical_potentials_from_elements_at_0_K_eV": {"In": -6.54, "Mg": -8.39}, "in_equilibrium_with": ["the phases into which the crystal would decompose, in its place", "solid InF₃ from the Materials Project", "solid MgF₂ from the Materials Project", "solid Ag₂InF₅ from Alexandria", "solid AgF₂ from the Materials Project"], "adds_to_formation_energy_eV": 0.75}, "unpaired_electrons": {"+1": 0, "0": 1, "-1": 0}}, "structure": {"cell": {"a": 5.036, "c": 9.84}, "sites": [["Ag", "2a", 0, 0, 0], ["Mg", "2a", 0, 0, 0.3309], ["In", "2a", 0, 0, 0.6697], ["F", "4c", 0.1721, 0.1721, 0.4954], ["F", "4c", 0.2102, 0.2102, 0.1954], ["F", "4c", 0.2222, 0.2222, 0.8083]], "relaxed_in": "r²SCAN", "starting_structure": "a calculated one from the Alexandria database"}, "ground_state": {"method": "r²SCAN", "program": "our DFT code", "energy_above_hull_meV_per_atom": 39, "magnetic_order": "none"}, "notes_on_the_results": {"notes": ["Aligned by the mean electrostatic potential, HSE06's valence-band top lies 1.09 eV below r²SCAN's, and its conduction-band bottom 0.49 eV above r²SCAN's, whose gap is 2.03 eV with the supercell's settings. Unless it is said below, a deep level stays put while those edges move, so its depth changes by that edge's shift.", "The formation energies and levels are from single points in our DFT code with r²SCAN, at the same k-point, on the structures that VASP relaxed: the perfect cell's and the defect's at charges of +1, 0 and −1, and also as the trapped electron distorts it. The elements' energies are our DFT code's too, as the chemical potentials are. The structures, the spins, the orbitals that decide which states count and the relaxation that follows a capture are VASP's. So are r²SCAN's own gap and band edges above.", "The charges' crossing (+1/−1) lies 2.94 eV above the valence-band top.", "At a charge of +1, it has 6 F at 2.06 to 2.09 Å, where Mg had 6 F at 1.99 to 2.03 Å. At a charge of −1, it has 5 F at 2.17 to 2.25 Å, where Mg had 6 F at 1.99 to 2.03 Å (of which 1 F is now 3.23 Å away), and lies 0.4 Å off the site, and one F atom has moved 2.3 Å away from the defect's site. At a charge of 0 the defect has the localised electron. 41% of its orbital is on one In. The In's 6 bonds to F, of 2.06 to 2.09 Å, lengthen by 0.11 Å.", "These energies put the crystal 39 meV per atom above its competing phases of other formulas, so it is taken as level with them, which narrows the chemical potentials' range or fixes them.", "The following capture's numbers are only for information, and aren't settled, since the energy of one of its two charges isn't. At a charge of 0 the defect can capture a hole from the valence-band top, which frees 2.62 eV. The atoms then move, by 1.8 amu^½ Å in mass-weighted distance, and give 0.99 eV to phonons, so the emission peaks at 1.62 eV. Of that relaxation, 0.47 eV is the correction for the cell's size, mostly for the ions' polarisation beyond it. The motion and its forces are only those within the cell. By the forces that set off that motion, the phonons' mean energy is 55 meV, and so the Huang–Rhys factor is 18. That makes the band 0.55 eV wide at half its height in the cold, and 0.62 eV at 300 K. The two states' parabolas cross 0.66 eV up, which is the classical barrier to capture without light. Any error in HSE06's gap passes into these energies.", "At a charge of −1 the extra electrons spread widely from each of the search's usual starting structures that settled in PBEsol, whose conduction band lies too low. So four distorted starting structures were relaxed again at a k-point where that band lies 0.74 eV higher. The lowest structure that kept those electrons localised was relaxed in r²SCAN at the usual k-point, and kept them there too.", "At a charge of 0 the electron is loosely trapped. In our tests such ones came out up to 1.1 eV deeper than in HSE06, so that charge's energy and levels aren't settled. That charge may be the lowest in mid-gap, so the energy there isn't settled.", "These numbers aren't settled, and are only for information. The charges that came out stable are +1, 0 and −1. With the Fermi level at the valence-band top, the formation energy came out at 1.69 eV at a charge of 0. A localised carrier's energy is from an orbital of the distorted cell without it, and moves with its band edge from r²SCAN to HSE06. Counted from the valence-band top, the runs put the level (+1/0) at 2.62 eV and the level (0/−1) at 3.26 eV. In mid-gap the formation energy came out at 0.88 eV.", "F₂ is taken as no richer than at 1000 K and 1 bar, and all else is at 0 K. With the Fermi level less than 0.93 eV above the valence-band top its energy is below zero, so it would form until it had pushed the Fermi level back.", "Only the nearest neighbours are listed, so longer bonds may be left out. HSE06 often makes so wide a gap too narrow, by a few tenths of an eV or, in the widest, by over 2 eV, so levels may lie further from one edge or both than is given, and one just inside the true gap may be missed. The edges' error also passes into the formation energies of charged states, and of those with a shallow or localised carrier."]}, "run_times": {"this_property": ["Our DFT code, r²SCAN single point (18 atoms, 75 k-points): 11 s on 4 vCPUs (AMD EPYC).", "Our DFT code, HSE06 single point with band energies (18 atoms, 75 k-points, bands at 1 k-point): 77 s on 16 vCPUs (AMD EPYC).", "Our DFT code, r²SCAN single point with band energies (18 atoms, 64 k-points, bands at 4 k-points): 13 s on 4 vCPUs (AMD EPYC).", "Our DFT code, r²SCAN DFPT Γ-point phonons, permittivity and Born charges with their ground state (18 atoms, 64 k-points, further k-points of its own for the field's response): 54 s on 16 vCPUs (AMD EPYC).", "pydefect, finite-size charge corrections, 18 runs: 2 to 5 s each on 4 vCPUs (AMD EPYC), summing to 51 s.", "Our DFT code, r²SCAN single point, 5 runs (72 atoms, 1 k-point): from 16 s (charged cell) to 32 s (spin-polarised) on 4 vCPUs (Intel Xeon), summing to 1.9 min.", "Our DFT code, r²SCAN single point with band energies (18 atoms, 64 k-points, bands at 14 k-points): 16 s on 4 vCPUs (Intel Xeon).", "Its runs, timed or not, include those on the perfect crystal, and any on an element, but not those behind its hull of competing phases."]}}